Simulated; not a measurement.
{"formula": "SrCo2AsP", "space_group": "I4mm", "property": "plasma frequency and Fermi velocity", "method": {"name": "r²SCAN", "program": "The DFT code and BoltzTraP2 26.3.1", "known_error": "In our tests on 28 metals, its plasma frequencies missed the measured ones by 13% in the median and were mostly too high, most of all in the magnets Fe and FeSn, at 1.7 and 2.6 times the measured."}, "notes": ["BoltzTraP2 interpolated the bands from 210 irreducible k-points. The sums over the Fermi surface are at 300 K, without spin–orbit coupling. The plasma frequency is Drude's, unscreened. All electrons are taken to have one mean free path λ, which isn't calculated. Correlations that make electrons heavier are left out.", "These are the figures of the magnetic order that is given, and can change much with that order.", "The remaining notes are on the crystal's structure and ground state.", "r²SCAN puts the magnetic metals Cr, Fe and Co too low in energy beside many of their compounds, so one that has been made can seem unstable, most of all where that element is among its competing phases.", "r²SCAN can give a metal moments that are too large, or that the real one lacks, and can choose the wrong order."], "caution": "The crystal's structure or ground state is in some doubt; see the notes after the results.", "values": {"plasma_frequency_eV": 4.05, "rms_fermi_velocity_1e5_m_per_s": 4.68, "resistivity_times_mean_free_path_1e-16_ohm_m2": 14.7, "lowest_plasma_frequency_eV": 2.44, "highest_plasma_frequency_eV": 4.65, "resistivity_times_mean_free_path_along_best_axis_1e-16_ohm_m2": 11.4, "resistivity_times_mean_free_path_along_worst_axis_1e-16_ohm_m2": 35.2, "spin_polarisation_of_current_percent": 34}, "structure": {"cell": {"a": 3.867, "c": 11.555}, "sites": [["Sr", "2a", 0, 0, 0], ["Co", "4b", 0, 0.5, 0.2399], ["As", "2a", 0, 0, 0.3497], ["P", "2a", 0, 0, 0.6516]], "relaxed_in": "r²SCAN", "starting_structure": "a calculated one from the Open Quantum Materials Database"}, "ground_state": {"method": "r²SCAN", "program": "dft", "energy_above_hull_meV_per_atom": 63, "magnetic_order": "ferromagnetic", "kind_of_order_is_decided_in_this_method": false}, "notes_on_the_results": {"notes": ["The plasma frequency is 4.65 eV in the ab plane and 2.44 along c, with a root mean square of 4.05.", "The resistivity times λ is 11.4 × 10⁻¹⁶ Ω m² in the ab plane and 35.2 along c, with a harmonic mean of 14.7.", "The mean plasma frequency is 3.31 eV for the majority spin and 2.33 eV for the minority spin, which add in squares. In these sums the two spins have 0.31 and 0.18 states per eV and atom, with root-mean-square velocities of 4.80 and 4.48 × 10⁵ m/s. With one relaxation time, the current's spin polarisation is 34%, in favour of the majority spin.", "The remaining notes are on the crystal's structure and ground state.", "The magnetic order is undecided, since the lowest states are too close to rank with confidence."]}, "run_times": {"this_property": ["r²SCAN single point with band energies (5 atoms, 1,200 k-points, bands at 87 k-points, spin-polarised): 32 s on 4 vCPUs (AMD EPYC).", "r²SCAN single point with band energies, 2 runs (5 atoms, 1,200 k-points, spin-polarised): 16 s (bands at 210 k-points) and 25 s (bands at 320 k-points) on 16 vCPUs (AMD EPYC).", "BoltzTraP2, band interpolation and Boltzmann transport, 2 runs (5 atoms, 10 bands): 8 s (87 irreducible k-points) and 8 s (210 irreducible k-points) on 4 vCPUs (Intel Xeon).", "Together these used 14 vCPU-minutes."]}}